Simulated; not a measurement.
{"formula": "KMn(PO4)2", "space_group": "P-1", "property": "magnetocrystalline anisotropy and orbital moments", "method": {"name": "r²SCAN with spin–orbit coupling, in the projected form, by second variation", "program": "dft", "known_error": "On insulators with first-row d³ or high-spin d⁵ ions in our tests, it missed the measured anisotropy by up to 0.35 meV per magnetic atom. On eight of those in the DFT code, second variation missed by up to 0.13 meV, which was half of that crystal's measured value, and gave the wrong sign for one with a tiny anisotropy. r²SCAN has no unique form for spins that can tilt. On 60 random magnets with small cells, in the DFT code but with older PAW data and coarser k-meshes, the spin–orbit part in its multicollinear form, which we trust less, differed from the projected form's by a median of 21%, and had the other sign for 6. In the projected form, second variation came within 10% of self-consistent runs for 56 of the 58 of those that had both."}, "notes": ["These values belong to the calculated collinear order, which may well not be the real one, and another order would have others.", "An element's sites are numbered as they come in the structure.", "The remaining notes are on the crystal's structure and ground state.", "In our tests on oxides, the gap in r²SCAN with a U missed measured ones by 0.5 eV on average, and was about as often too wide as too narrow.", "r²SCAN+U can choose the wrong magnetic order, or give one to a crystal that really has none."], "caution": "Some of these results are doubtful; see the notes after them.", "structure": {"cell": {"a": 4.812, "b": 4.816, "c": 7.439, "alpha": 84.84, "beta": 85.04, "gamma": 60.85}, "sites": [["K", "1a", 0, 0, 0], ["Mn", "1b", 0, 0, 0.5], ["P", "2i", 0.3572, 0.3544, 0.2876], ["O", "2i", 0.0814, 0.6766, 0.3451], ["O", "2i", 0.3011, 0.0742, 0.3583], ["O", "2i", 0.3202, 0.702, 0.6532], ["O", "2i", 0.3662, 0.3488, 0.0809]], "relaxed_in": "r²SCAN+U (U = 1.7 eV on Mn)", "starting_structure": "a calculated one from the Open Quantum Materials Database"}, "values": {"anisotropy_constant_MJ_per_m3": 0.024, "anisotropy_energy_meV_per_magnetic_atom": 0.023, "easy_axis": "[0.47 0.51 1]", "hard_axis": "[−0.89 1 −0.05]", "direction_is_clear_of_the_known_error": false, "spin_magnetisation_T": 0.16, "orbital_moments_μB": {"spins along [0.47 0.51 1]": {"Mn": -0.016, "O4": 0.004}, "spins along [1 0.63 −0.56]": {"Mn": -0.017, "O4": 0.001}}}, "ground_state": {"method": "r²SCAN+U", "program": "dft", "energy_above_hull_meV_per_atom": 90, "magnetic_order": "ferromagnetic", "kind_of_order_is_decided_in_this_method": false}, "notes_on_the_results": {"notes": ["Spin–orbit coupling is added to the collinear state by second variation. In r²SCAN the spin moments within atomic spheres are Mn 2.47, O4 −0.28, O2 −0.06 μB. This calculation leaves out the U, so its moments and gap differ from the ground state's. Without spin–orbit coupling, and on a rough k-mesh, the gap is about 0.4 eV.", "The easiest direction comes out as [0.47 0.51 1]. Spins along [1 0.63 −0.56] cost 0.0229 meV per magnetic atom more, and along [−0.89 1 −0.05], the hardest, 0.0408. The barrier between the first two is K = 0.0245 MJ/m³, to within about 0.0004 from the k-points and their smearing. K is less than semilocal functionals usually miss by in an insulator, so which direction is easier isn't settled.", "In meV per magnetic atom, the energy along [1 0.63 −0.56] less that along [0.47 0.51 1] is made of +0.0225 from spin–orbit coupling in second variation and +0.0004 from the dipolar fields between the atoms (without a sample's shape). Half the change in each element's spin–orbit energy is K +0.0003, Mn +0.0147, P +0.0005, O +0.0072. That splits what two elements cause together equally between them, and would add up to the first part if second order were exact.", "Orbital moments are means over a site's atoms, projected on orthogonalised (Löwdin) atomic orbitals, in second variation, and positive where parallel to the atom's spin.", "The anisotropy field 2|K|/M would be 0.395 T and the hardness 1.13, but no field, magnetic hardness or energy product is given as a value, since K's sign isn't settled.", "The dipolar part is summed over the spin density of the run without spin–orbit coupling. It leaves out each atom's field on itself, taking an atom to be all the points that lie nearest to it. With touching spheres as the atoms, it would be −0.0011 meV per magnetic atom, in place of +0.0004.", "In its projected form, r²SCAN sees the spin density only along the direction that is being tested, so a tilt of the spins away from that direction has no exchange field.", "The finest k-mesh has 864 points, with a smearing of 0.05 eV. The directions are compared by their free energies at that smearing. The PAW data and the cutoff, of 594 eV, are the defaults of the DFT code.", "The anisotropy is for 0 K, and includes the dipolar energy. We haven't tested the orbital moments against measurements. The anisotropy belongs to the distorted crystal, and can be quite different in space group P-3, with which the relaxation began.", "The remaining notes are on the crystal's structure and ground state.", "The crystal's relaxation began in space group P-3 with 12 atoms in the primitive cell, and didn't keep that symmetry."]}, "run_times": {"this_property": ["r²SCAN single point (12 atoms, 108 k-points, spin-polarised): 50 s on 4 vCPUs (Intel Xeon).", "NumPy and SciPy, dipolar sum over the spin density: 10 s on 4 vCPUs (Intel Xeon).", "r²SCAN single point with force-theorem magnetic anisotropy, continued from the converged state (12 atoms, 108 k-points, 864-point k-mesh for the non-self-consistent bands, spin-polarised): 11 min on 4 vCPUs (Intel Xeon).", "Together these used 48 vCPU-minutes."]}}